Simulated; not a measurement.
{"formula": "Mn3Zn22", "space_group": "C2/m", "property": "orbital make-up of the electronic states", "method": {"name": "r²SCAN, with Löwdin's projections of the states", "program": "our DFT code", "known_error": "In our tests on 61 crystals, our DFT code and VASP agreed within 0.05 eV on a centre and 1 point on a share nine times in ten, but another choice of orbitals often changes a share by 10 to 60% of itself, and typically moves a centre by 0.1 eV, or by 0.3 for an early metal's d and 0.7 for a metal's p."}, "notes": ["Our DFT code projects the states on free atoms' orbitals, made orthogonal by Löwdin's method, and our own script averages over energy, so counts and shares are approximate.", "A shell's centre is the mean energy of the middle 80% of its filled states, over all its element's atoms, and its marks are the means around their 10% and 90% points. Its count includes its share of the bonds, so a formally empty shell has one too.", "In our tests against measurement (in arXiv:1505.05245 and arXiv:2007.11150), r²SCAN put the d states of Zn and Cd 1.6 to 3.2 eV too high.", "Energies are from the Fermi level, and states are counted down to −12 eV, or −17 for Zn 3d. A shell may have gaps between its marks, so its centre is a mean and needn't be a level. Weight in a distant band can pull a mark far out, and the centre too.", "Densities of states are of both spins, and are converged to about 5%, except beside narrow peaks and in dips. Those at the Fermi level are averaged over about 0.1 eV, so beside a steep edge they take in its tail.", "The remaining notes are on the crystal's structure and ground state.", "r²SCAN can give a metal moments that are too large, or that the real one lacks, and can choose the wrong order."], "caution": "Some of these results are doubtful; see the notes after them.", "values": {"filled_shells": {"Mn 3d": {"electrons_per_atom": 6.0, "centre_eV": -2.66, "lower_mark_eV": -4.6, "upper_mark_eV": -0.8}, "Zn 3d": {"electrons_per_atom": 10.0, "centre_eV": -7.77, "lower_mark_eV": -8.4, "upper_mark_eV": -7.2}}, "states_at_the_fermi_level_per_eV_per_atom": 0.25, "mean_states_per_eV_per_atom_in_ranges_from_the_fermi_level": {"−1.5 to 0 eV": 0.32, "−0.3 to 0 eV": 0.26, "0 to 0.3 eV": 0.27, "0 to 1.5 eV": 0.35}, "shares_at_the_fermi_level_percent": {"Mn 3d": 35, "Zn 3d": 2, "the rest": 63}, "states_at_the_fermi_level_per_eV_per_atom_of_its_element": {"Mn 3d": 0.73, "Zn 3d": 0.007}}, "structure": {"cell": {"a": 13.317, "b": 7.51, "c": 7.708, "beta": 110.4}, "sites": [["Mn", "2a", 0, 0, 0], ["Mn", "4i", 0.3476, 0, 0.5601], ["Zn", "4h", 0, 0.3166, 0.5], ["Zn", "4i", 0.0221, 0, 0.6756], ["Zn", "4i", 0.1718, 0, 0.2856], ["Zn", "4i", 0.316, 0, 0.8792], ["Zn", "4i", 0.3555, 0, 0.2257], ["Zn", "8j", 0.0417, 0.2943, 0.1855], ["Zn", "8j", 0.1593, 0.1802, 0.9712], ["Zn", "8j", 0.1905, 0.1867, 0.601]], "relaxed_in": "r²SCAN", "starting_structure": "a guess, made by putting other elements into another crystal's structure, and relaxing or resizing it with learned potentials"}, "ground_state": {"method": "r²SCAN", "program": "our DFT code", "energy_above_hull_meV_per_atom": 21, "magnetic_order": "ferrimagnetic"}, "notes_on_the_results": {"notes": ["Within 1.5 eV of the Fermi level the density of states, per eV and atom and averaged over about 0.1 eV, is highest (0.40) at +0.90 eV. Within 1.5 eV of the Fermi level it is lowest (0.25) at +0.05 eV.", "The rest of the states lies in shells that aren't named, such as most elements' outer s, or in no orbital, as between the atoms. At the Fermi level it is so large that the named shells are a poor description. Most metals' empty p shells aren't projected on, so their neighbours' counts and shares take in part of that weight."]}, "run_times": {"this_property": ["Our DFT code, r²SCAN single point with density of states (25 atoms, 180 k-points, 1,089-point k-mesh for the density of states, spin-polarised): 17 min on 16 vCPUs (Intel Xeon)."]}}